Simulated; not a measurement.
{"formula": "ScTi2", "space_group": "P-62m", "property": "orbital make-up of the electronic states", "method": {"name": "r²SCAN, with Löwdin's projections of the states", "program": "our DFT code", "known_error": "In our tests on 61 crystals, our DFT code and VASP agreed within 0.05 eV on a centre and 1 point on a share nine times in ten, but another choice of orbitals often changes a share by 10 to 60% of itself, and typically moves a centre by 0.1 eV, or by 0.3 for an early metal's d and 0.7 for a metal's p."}, "notes": ["Our DFT code projects the states on free atoms' orbitals, made orthogonal by Löwdin's method, and our own script averages over energy, so counts and shares are approximate.", "A shell's centre is the mean energy of the middle 80% of its filled states, over all its element's atoms, and its marks are the means around their 10% and 90% points. Its count includes its share of the bonds, so a formally empty shell has one too.", "Energies are from the Fermi level, and states are counted down to −17 eV. A shell may have gaps between its marks, so its centre is a mean and needn't be a level. Weight in a distant band can pull a mark far out, and the centre too.", "Densities of states are of both spins, and are converged to about 5%, except beside narrow peaks and in dips. Those at the Fermi level are averaged over about 0.1 eV, so beside a steep edge they take in its tail.", "The rest of the states lies in shells that aren't named, such as most elements' outer s, or in no orbital, as between the atoms. Most metals' empty p shells aren't projected on, so their neighbours' counts and shares take in part of that weight.", "The d shell of Sc is wide enough to take in part of the neighbours' states, so its weight in the filled states and at the Fermi level can be too high.", "The remaining notes are on the crystal's structure and ground state.", "r²SCAN can give a metal moments that are too large, or that the real one lacks, and can choose the wrong order."], "caution": "The crystal's structure or ground state is in some doubt; see the notes after the results.", "values": {"filled_shells": {"Sc 3d": {"electrons_per_atom": 2.0, "centre_eV": -1.17, "lower_mark_eV": -2.4, "upper_mark_eV": -0.3}, "Ti 3d": {"electrons_per_atom": 2.9, "centre_eV": -1.03, "lower_mark_eV": -2.1, "upper_mark_eV": -0.3}}, "states_at_the_fermi_level_per_eV_per_atom": 0.69, "mean_states_per_eV_per_atom_in_ranges_from_the_fermi_level": {"−1.5 to 0 eV": 1.42, "−0.3 to 0 eV": 0.85, "0 to 0.3 eV": 0.84, "0 to 1.5 eV": 1.61}, "shares_at_the_fermi_level_percent": {"Ti 3d": 63, "Sc 3d": 23, "the rest": 14}, "states_at_the_fermi_level_per_eV_per_atom_of_its_element": {"Sc 3d": 0.48, "Ti 3d": 0.65}}, "structure": {"cell": {"a": 5.312, "c": 4.822}, "sites": [["Sc", "2c", "1/3", "2/3", 0], ["Ti", "1a", 0, 0, 0], ["Ti", "3g", 0.3133, 0, 0.5]], "relaxed_in": "r²SCAN", "starting_structure": "a calculated one from the Open Quantum Materials Database"}, "ground_state": {"method": "r²SCAN", "program": "our DFT code", "energy_above_hull_meV_per_atom": 81, "magnetic_order": "ferrimagnetic"}, "notes_on_the_results": {"notes": ["Within 1.5 eV of the Fermi level the density of states, per eV and atom and averaged over about 0.1 eV, is highest (2.46) at +1.35 eV. Within 1.5 eV of the Fermi level it is lowest (0.67) at −0.05 eV.", "The remaining notes are on the crystal's structure and ground state.", "Another structure of this formula, one from OQMD in space group Cmcm, lies 23 meV per atom below the crystal."]}, "run_times": {"this_property": ["Our DFT code, r²SCAN single point with density of states (12 atoms, 8×8×8 k-mesh, 14×14×14 k-mesh for the density of states, spin-polarised): 11 min on 16 vCPUs (Intel Xeon)."]}}